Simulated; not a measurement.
{"formula": "Na2O2", "space_group": "P-62m", "property": "phonon spectrum", "method": {"name": "harmonic phonons by finite displacements in r²SCAN", "program": "The DFT code for the forces and phonopy 4.13 for the interpolation, with our own scripts for the force constants and sums", "known_error": "In our tests of r²SCAN on insulators without moments, the highest optical frequency at Γ, without any longitudinal shift, was typically 1.3% from the measured one (91 crystals) and the entropy at 298 K 1.2% (62), with nine in ten within about 6 and 4%, but one soft polar mode was 30% too low."}, "notes": ["The force constants are from frozen waves at 6 distinct wavevectors, on a superlattice that is at least 12 Å across.", "The LO–TO splitting is from Born charges and ε∞ found by perturbation theory with r²SCAN.", "The sums over the modes are given whether or not the crystal survives to each temperature, and leave out anharmonicity and thermal expansion.", "An instability between the calculated wavevectors could be missed, as could a weak one to a uniform strain.", "The Debye temperature is that of a Debye spectrum with the same mean frequency, and can lie far from the usual one, which rests on the sound waves.", "The dispersion's lines are in the reciprocal axes of the conventional cell, and run from Γ up to the wave that doubles the primitive cell. A point with * is interpolated, which is least sure for the lowest branches, and can make a real mode imaginary. At ζ = 0 the longitudinal modes have their shift for that direction.", "The remaining notes are on the crystal's structure and ground state.", "The gap in r²SCAN is typically 20 to 30% too narrow, by our tests."], "structure": {"cell": {"a": 6.156, "c": 4.435}, "sites": [["Na", "3f", 0.2999, 0, 0], ["Na", "3g", 0.6343, 0, 0.5], ["O", "2e", 0, 0, 0.3289], ["O", "4h", "1/3", "2/3", 0.1732]], "relaxed_in": "r²SCAN", "starting_structure": "a measured one from the Crystallography Open Database"}, "values": {"has_imaginary_modes": false, "highest_frequency_cm-1": 863, "optical_frequencies_at_gamma_cm-1": [163, 180, 189, 189, 190, 190, 196, 197, 199, 199, 230, 230, 231, 231, 235, 240, 240, 280, 288, 293, 293, 295, 300, 300, 318, 318, 326, 326, 340, 340, 807, 809, 861], "frequencies_at_zone_boundary_cm-1": {"M": [103, 104, 115, 118, 148, 160, 168, 184, 184, 190, 199, 203, 209, 214, 224, 227, 229, 234, 238, 244, 250, 254, 284, 301, 304, 307, 321, 325, 333, 335, 341, 394, 406, 808, 808, 861], "A": [114, 114, 141, 141, 161, 161, 164, 164, 195, 207, 214, 215, 237, 237, 237, 237, 242, 251, 260, 280, 280, 283, 283, 313, 313, 320, 320, 322, 328, 341, 341, 343, 343, 809, 812, 863], "L": [132, 138, 144, 147, 154, 158, 159, 166, 167, 171, 179, 183, 217, 223, 233, 244, 265, 273, 275, 280, 287, 299, 301, 305, 307, 313, 323, 328, 330, 338, 347, 350, 352, 810, 811, 863]}, "dispersion_cm-1": {"(ζ, 0, 0)": {"ζ = 0": [0, 0, 0, 163, 180, 189, 189, 191, 196, 197, 198, 199, 199, 230, 230, 231, 233, 235, 240, 240, 280, 288, 293, 295, 299, 299, 300, 318, 326, 326, 336, 340, 437, 807, 809, 861], "ζ = 1/4*": [53, 58, 97, 146, 165, 172, 182, 184, 188, 197, 198, 205, 213, 214, 217, 229, 230, 236, 242, 246, 259, 271, 291, 296, 297, 301, 323, 326, 331, 332, 339, 357, 428, 807, 809, 861], "ζ = 1/2": [103, 104, 115, 118, 148, 160, 168, 184, 184, 190, 199, 203, 209, 214, 224, 227, 229, 234, 238, 244, 250, 254, 284, 301, 304, 307, 321, 325, 333, 335, 341, 394, 406, 808, 808, 861]}, "(ζ, ζ, 0)": {"ζ = 0": [0, 0, 0, 163, 180, 189, 189, 191, 196, 197, 198, 199, 199, 230, 230, 231, 233, 235, 240, 240, 280, 288, 293, 295, 299, 299, 300, 318, 326, 326, 336, 340, 437, 807, 809, 861], "ζ = 1/3*": [111, 117, 117, 118, 118, 122, 179, 192, 192, 204, 204, 212, 212, 214, 215, 231, 231, 238, 248, 249, 249, 249, 249, 280, 315, 315, 318, 318, 333, 333, 384, 384, 395, 808, 808, 861], "ζ = 1/2": [103, 104, 115, 118, 148, 160, 168, 184, 184, 190, 199, 203, 209, 214, 224, 227, 229, 234, 238, 244, 250, 254, 284, 301, 304, 307, 321, 325, 333, 335, 341, 394, 406, 808, 808, 861]}, "(0, 0, ζ)": {"ζ = 0": [0, 0, 0, 163, 183, 189, 189, 191, 191, 196, 197, 199, 199, 230, 230, 231, 231, 240, 240, 273, 288, 293, 293, 295, 299, 299, 318, 318, 326, 326, 340, 340, 368, 807, 809, 861], "ζ = 1/4": [64, 64, 117, 169, 169, 175, 175, 184, 184, 199, 201, 211, 230, 230, 231, 236, 236, 264, 264, 264, 275, 287, 287, 287, 310, 310, 316, 316, 335, 335, 340, 340, 359, 808, 811, 862], "ζ = 1/2": [114, 114, 141, 141, 161, 161, 164, 164, 195, 207, 214, 215, 237, 237, 237, 237, 242, 251, 260, 280, 280, 283, 283, 313, 313, 320, 320, 322, 328, 341, 341, 343, 343, 809, 812, 863]}}, "density_of_states": {"bin_width_cm-1": 50, "percent_of_modes": [0, 2, 9, 21, 16, 17, 21, 4, 1, 0, 0, 0, 0, 0, 0, 0, 6, 3]}, "mean_frequency_cm-1": 290, "mean_frequency_by_element_cm-1": {"Na": 221, "O": 360}, "debye_temperature_of_the_mean_frequency_K": 557, "widest_gap_cm-1": 370, "branch_groups": [{"branches": 33, "range_cm-1": [0, 437], "kinetic_energy_percent": {"Na": 55, "O": 45}}, {"branches": 2, "range_cm-1": [807, 812], "kinetic_energy_percent": {"O": 100}}, {"branches": 1, "range_cm-1": [861, 863], "kinetic_energy_percent": {"O": 100}}], "zero_point_energy_meV_per_atom": 54.0, "vibrational_free_energy_meV_per_atom": {"50 K": 54, "100 K": 53, "200 K": 43, "298 K": 24, "600 K": -73, "1000 K": -258}, "vibrational_entropy_J_per_K_mol_atoms": {"50 K": 0.8, "100 K": 4.7, "200 K": 14.5, "298 K": 22.3, "600 K": 38.0, "1000 K": 50.3}, "isochoric_heat_capacity_J_per_K_mol_atoms": {"50 K": 2.4, "100 K": 9.7, "200 K": 17.9, "298 K": 20.9, "600 K": 23.7, "1000 K": 24.5}, "isochoric_specific_heat_at_298_K_J_per_g_K": 1.07, "mean_on_site_force_constant_N_per_m": {"Na": 73, "O": 168}, "rms_displacement_along_one_axis_at_298_K_Å": {"Na": 0.103, "O": 0.099}, "rms_displacement_along_one_axis_at_0_K_Å": {"Na": 0.061, "O": 0.063}, "rms_displacement_by_axis_at_298_K_Å": {"Na": {"c": 0.103, "perpendicular to c": 0.102}, "O": {"c": 0.092, "perpendicular to c": 0.102}}}, "measured": ["The measured heat capacity is 22.3 J/(K·mol of atoms), at 298 K, from a thermochemical table (quoted by the CRC Handbook of Chemistry and Physics, 2000).", "The measured standard entropy is 23.75 J/(K·mol of atoms), at 298 K (quoted by the CRC Handbook of Chemistry and Physics, 2000).", "The measured highest Raman-active phonon that isn't an LO mode is 793 cm⁻¹, by Raman spectroscopy, on a powder (Gerbig, thesis, 2014).", "A measured heat capacity is at constant pressure, and so tends to lie above one at constant volume. It also includes any share of the spins and of the conduction electrons.", "A measured entropy includes any share of the spins and of the conduction electrons, and what expansion adds, which a value at a fixed volume leaves out.", "A measured frequency includes anharmonicity, which a harmonic one leaves out, and a mode that the measurement doesn't see can lie higher.", "Measured: heat capacity 89.24 J/(mol K) (298 K).", "Measured: heat capacity 22.33 J/(K·mol of atoms) (298 K, 98.3% pure sample).", "Measured: highest zone-centre phonon 794 cm⁻¹ (powder, Raman).", "Measured: standard entropy 94.6 J/(mol K) (298 K).", "Measured: standard entropy 95 J/(mol K) (hexagonal, 298 K).", "Measured: standard entropy 94.801 J/(mol K) (α, 298.15 K)."], "ground_state": {"method": "r²SCAN", "program": "dft", "energy_above_hull_meV_per_atom": 0, "magnetic_order": "none"}, "notes_on_the_results": {"notes": ["The optical frequencies at Γ are without the shift of the longitudinal modes, which takes none above the highest.", "The zone's boundary is listed only where a wave doubles the cell. The softest mode there has 56% of its kinetic energy on Na and 44% on O, and moves the atoms mostly along c."]}, "run_times": {"this_property": ["r²SCAN single point (12 atoms, 288 k-points): 14 s on 4 vCPUs (AMD EPYC).", "r²SCAN single point, 47 runs: from 8 s (12 atoms, 288 k-points) to 85 s (48 atoms, 72 k-points) on 16 vCPUs, summing to 22 min.", "r²SCAN DFPT permittivity and Born charges with their ground state (12 atoms, 150 k-points, further k-points of its own for the field's response): 10 s on 16 vCPUs (AMD EPYC).", "phonopy, phonon spectrum and thermal properties from given force constants (12 atoms): 3 s on 4 vCPUs (AMD EPYC).", "phonopy, phonon density of states from given force constants (12 atoms): 2 s on 4 vCPUs (AMD EPYC).", "phonopy, phonon dispersion from given force constants (12 atoms): 1 s on 4 vCPUs (AMD EPYC).", "Together these used 5.9 vCPU-hours."]}}